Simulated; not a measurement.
{"film": "amorphous In–Ga oxide (In:Ga = 1:1)", "defect": "an oxygen vacancy", "method": "Plane-wave PAW DFT in VASP 6.6.1, with the potentials In_d, Ga_d_GW, Zn, O and H, at 450 eV, in a periodic amorphous cell of about 72 metal atoms, made self-consistent at the one k-point (¼, ¼, ¼). Each run begins with a rough one in PBEsol, which in a charged cell gives a BRMIX warning, as it starts from neutral atoms. Every run is a single point at a structure that r²SCAN relaxed in our DFT code, in a cell that a learned potential had quenched. A defect's structure is a minimum from a search about one site. It needn't be the lowest there, nor its charge the stable one. The cell has one defect for about 100 O, and a uniform background cancels any charge. Its O are matched to the perfect film's by the least movement, which also names any vacant site, and a distance from the defect is from the nearest of that site and its H. r²SCAN and LAK are meta-GGAs, and HSE06 is a screened hybrid. A hyperfine coupling, as ESR or ENDOR sees it, is between the cell's one unpaired electron and a nucleus, with the atoms at rest, scalar relativity and no spin–orbit coupling. It has an isotropic (Fermi contact) part and a dipolar one, and its principal values include both. The core's polarisation is included for O, and left out for the metals. The nuclear g-factors are 5.586 for ¹H, −0.758 for ¹⁷O, 1.231 for ¹¹⁵In, 1.344 for ⁶⁹Ga and 0.350 for ⁶⁷Zn, from PySCF's table. An atom's spin is that within its own sphere, so the atoms' spins add up to less than one, and H's small sphere holds only about 37% of a neutral H atom's. The spread is the share of the atoms over which the spin lies, by the participation ratio of their spins' sizes. The pattern's standard deviation is that in field of all the ESR lines together, resolved splittings included, from the couplings of all the cell's In, Ga and H, taken as those isotopes, over all directions, at a g of 2 and in a much greater field. It isn't one line's width, and where one nucleus gives most of it, ESR may see separate lines. In, Ga and Zn count as bonded to O within 2.65, 2.35 and 2.5 Å, and to H within 2.45, 2.2 and 2.25, and H to O within 1.3.", "film's_making": "The film is modelled by 8 cubic, periodic and stoichiometric cells of 180 atoms, with no surface and no hydrogen of their own. A learned potential cooled each from a melt, at 10 K/ps from 1,900 to 700 K, at no pressure. r²SCAN relaxed the cells to zero pressure, though a cube keeps a shear stress of about 1 GPa, and aged them: it put a vacancy (neutral, and +2) or a proton at each O, or a hydride beside each metal atom, relaxed, undid that and relaxed again, and kept any form that was over 0.04 eV lower with no O–O or metal–metal bond. A wider search can still find lower ones. A sputtered or ALD film isn't made so, and its structure may differ.", "known_errors": "Such a form is almost never the stable one, and many sites have none. Of about 2,100, 99% lay over the mean of the two neighbouring charges in HSE06, and a neutral H atom by 1.7 to 3.2 eV. In eight small radicals in r²SCAN, each element's largest principal values were on average within 3% of those of PySCF with all electrons. In another, whose spin lies in a p orbital of O, r²SCAN's isotropic part there was 50% too large, and HSE06's 4%. At a Zn with spin in its d shell, the core's term that is left out can exceed the isotropic coupling. In six defects' cells in r²SCAN, four k-points moved the largest isotropic coupling by at most 3%, though in three the gap closed, so a larger cell, which wasn't tried, might not hold the electron so. LAK's and HSE06's values are at r²SCAN's structure, and would differ at their own. No second code has repeated a film.", "lab_check": "Against the largest principal values at ten nuclei, of interstitial Zn in ZnSe, H in CaF₂, muonium in MgO and the radicals ZnH, GaO and InO, HSE06's median miss was 5%, with eight within 30%, which passes our bars of 15% and three quarters. r²SCAN's was 5%, and LAK's 6%. But the only Ga and In among them, in GaO and InO, were 46 and 68% too small in HSE06, 30 and 44% in r²SCAN, and 10 and 12% in LAK. We found no measured coupling of a vacancy, or in a film.", "series": "Hyperfine couplings: oxygen vacancies in amorphous In–Ga oxide (In:Ga = 1:1)", "cell": {"name": "cell 4, site 108", "atoms_with_no_defect": "In36 Ga36 O108", "side_Å": 13.31, "film's_density_g/cm³": 6.02}, "charge": "+1", "metals_about_the_vacant_site_in_the_perfect_film": "InGa2", "about_this_form": ["A wider search in r²SCAN has since found a lower form at this site and charge."], "electrons": "one more than O²⁻, OH⁻, H⁻ and H₂ need", "spin's_spread": {"r²SCAN": 0.043, "LAK": 0.043, "HSE06": 0.039}, "atom_with_the_most_spin_in_its_sphere": {"r²SCAN": "Ga 53", "LAK": "Ga 53", "HSE06": "Ga 53"}, "nuclei,_which_are_any_H_and_the_atoms_with_the_most_spin_or_contact_density": [{"nucleus": "⁶⁹Ga of atom 53", "neighbours": "O at 1.83, 1.94, 2.04 and 2.10 Å; nearest metal Ga at 2.71 Å", "from_the_defect_Å": 1.73, "in_the_perfect_film": "O at 1.81, 1.83, 1.94, 2.03 and 2.11 Å; nearest metal Ga at 2.99 Å", "moved_from_there_Å": 0.2, "spin_in_s,_p_and_d": {"r²SCAN": "0.070 0.084 0.009", "LAK": "0.072 0.085 0.009", "HSE06": "0.075 0.089 0.011"}, "isotropic_coupling_MHz": {"r²SCAN": 1327, "LAK": 1372, "HSE06": 1399}, "principal_values_MHz": {"r²SCAN": [1270, 1272, 1438], "LAK": [1309, 1313, 1492], "HSE06": [1340, 1342, 1516]}}, {"nucleus": "⁶⁹Ga of atom 64", "neighbours": "O at 1.81, 1.82 and 1.83 Å; nearest metal Ga at 2.71 Å", "from_the_defect_Å": 1.75, "in_the_perfect_film": "O at 1.81, 1.82, 1.84 and 1.85 Å; nearest metal Ga at 2.99 Å", "moved_from_there_Å": 0.12, "spin_in_s,_p_and_d": {"r²SCAN": "0.032 0.071 0.017", "LAK": "0.032 0.070 0.017", "HSE06": "0.034 0.075 0.018"}, "isotropic_coupling_MHz": {"r²SCAN": 583, "LAK": 577, "HSE06": 604}, "principal_values_MHz": {"r²SCAN": [529, 534, 686], "LAK": [521, 524, 688], "HSE06": [549, 552, 712]}}, {"nucleus": "¹⁷O of atom 151", "neighbours_(and_how_many_O_each_metal_has)": "Ga at 1.83 Å (3 O), In at 2.24 Å (6 O), In at 2.36 Å (7 O), In at 2.59 Å (6 O)", "from_the_defect_Å": 2.9, "in_the_perfect_film": "Ga at 1.85 Å (4 O), In at 2.25 Å (7 O), In at 2.40 Å (7 O), In at 2.43 Å (6 O)", "moved_from_there_Å": 0.14, "spin_in_s,_p_and_d": {"r²SCAN": "0.005 0.108 0.000", "LAK": "0.006 0.109 0.000", "HSE06": "0.006 0.105 0.000"}, "isotropic_coupling_MHz": {"r²SCAN": -44.5, "LAK": -50.3, "HSE06": -41.4}, "principal_values_MHz": {"r²SCAN": [-23.4, -23.5, -86.6], "LAK": [-30.5, -30.7, -89.9], "HSE06": [-20.7, -21.0, -82.7]}}, {"nucleus": "¹⁷O of atom 153", "neighbours_(and_how_many_O_each_metal_has)": "Ga at 2.10 Å (4 O), In at 2.13 Å (6 O), In at 2.28 Å (5 O), In at 2.29 Å (7 O)", "from_the_defect_Å": 3.08, "in_the_perfect_film": "Ga at 2.11 Å (5 O), In at 2.11 Å (6 O), In at 2.22 Å (5 O), In at 2.28 Å (7 O)", "moved_from_there_Å": 0.11, "spin_in_s,_p_and_d": {"r²SCAN": "0.005 0.053 0.000", "LAK": "0.005 0.053 0.000", "HSE06": "0.005 0.052 0.000"}, "isotropic_coupling_MHz": {"r²SCAN": -40.6, "LAK": -43.1, "HSE06": -40.8}, "principal_values_MHz": {"r²SCAN": [-30.3, -30.4, -60.9], "LAK": [-33.4, -33.5, -62.6], "HSE06": [-30.6, -30.7, -61.3]}}, {"nucleus": "¹¹⁵In of atom 22", "neighbours": "O at 2.12, 2.14, 2.22, 2.24, 2.31 and 2.44 Å; nearest metal In at 3.10 Å", "from_the_defect_Å": 4.93, "in_the_perfect_film": "O at 2.08, 2.10, 2.21, 2.27, 2.30 and 2.42 Å; nearest metal In at 3.09 Å", "moved_from_there_Å": 0.05, "spin_in_s,_p_and_d": {"r²SCAN": "0.005 0.002 0.001", "LAK": "0.005 0.002 0.001", "HSE06": "0.005 0.002 0.001"}, "isotropic_coupling_MHz": {"r²SCAN": 142, "LAK": 120, "HSE06": 127}, "principal_values_MHz": {"r²SCAN": [140, 140, 147], "LAK": [118, 118, 125], "HSE06": [125, 125, 132]}}, {"nucleus": "¹¹⁵In of atom 17", "neighbours": "O at 2.13, 2.19, 2.22, 2.23, 2.23 and 2.29 Å; nearest metal Ga at 3.09 Å", "from_the_defect_Å": 4.83, "in_the_perfect_film": "O at 2.11, 2.15, 2.16, 2.18, 2.26 and 2.39 Å; nearest metal Ga at 3.02 Å", "moved_from_there_Å": 0.15, "spin_in_s,_p_and_d": {"r²SCAN": "0.002 0.001 0.001", "LAK": "0.002 0.001 0.001", "HSE06": "0.002 0.001 0.001"}, "isotropic_coupling_MHz": {"r²SCAN": 65.2, "LAK": 52.2, "HSE06": 62.0}, "principal_values_MHz": {"r²SCAN": [63.3, 63.8, 68.5], "LAK": [50.2, 50.6, 55.7], "HSE06": [60.2, 60.5, 65.4]}}], "ESR_pattern's_standard_deviation_mT": {"whole": {"r²SCAN": 60.6, "LAK": 61.5, "HSE06": 63.0}, "without_the_nucleus_that_adds_most": {"r²SCAN": 29.2, "LAK": 27.7, "HSE06": 28.9}}, "run_times": ["r²SCAN single point with spin, and hyperfine couplings, in VASP (179 atoms): 1,751 s on 16 vCPUs (Intel Xeon).", "LAK single point with spin, and hyperfine couplings, in VASP (179 atoms): 1,919 s on 16 vCPUs (Intel Xeon).", "HSE06 single point with spin, and hyperfine couplings, in VASP (179 atoms): 4,850 s on 32 vCPUs (AMD EPYC)."]}